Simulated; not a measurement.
{"formula": "CuInUSe3", "space_group": "Cmcm", "property": "orbital make-up of the electronic states", "method": {"name": "r²SCAN+rVV10, with Löwdin's projections of the states", "program": "our DFT code", "known_error": "In our tests on 61 crystals, our DFT code and VASP agreed within 0.05 eV on a centre and 1 point on a share nine times in ten, but another choice of orbitals often changes a share by 10 to 60% of itself, and typically moves a centre by 0.1 eV, or by 0.3 for an early metal's d and 0.7 for a metal's p."}, "notes": ["Our DFT code projects the states on free atoms' orbitals, made orthogonal by Löwdin's method, and our own script averages over energy, so counts and shares are approximate.", "The remaining notes are on the crystal's structure and ground state.", "A partly filled 5f shell has several states in r²SCAN, and a calculation can end in one that is up to 0.1 eV per atom above the lowest, with another gap and another ranking of the magnetic orders.", "The ground state's moments on uranium are the spins alone, without the orbital moments that spin–orbit coupling brings. The real moments on uranium, and their order, may be quite different, or they may vanish.", "r²SCAN puts the filled 5f levels of uranium too high and the empty ones too low, so the real gap may be much wider than r²SCAN's.", "r²SCAN+rVV10 can choose the wrong magnetic order, or give one to a crystal that really has none."], "caution": "The crystal's structure or ground state is in some doubt; see the notes after the results.", "structure": {"cell": {"a": 4.036, "b": 14.255, "c": 10.644}, "sites": [["Cu", "4c", 0, 0.4646, 0.25], ["In", "4c", 0, 0.751, 0.25], ["U", "4a", 0, 0, 0], ["Se", "4c", 0, 0.0668, 0.25], ["Se", "8f", 0, 0.3669, 0.0641]], "relaxed_in": "r²SCAN+rVV10", "starting_structure": "a calculated one from the Open Quantum Materials Database"}, "values": {"filled_shells": null, "shares_of_the_band_edges_percent": null}, "ground_state": {"method": "r²SCAN+rVV10", "program": "our DFT code", "energy_above_hull_meV_per_atom": 56, "magnetic_order": "antiferromagnetic"}, "notes_on_the_results": {"notes": ["A run for this analysis departs from the ground state's: the gap between the same k-points is 0.52 eV in place of 0.32. So one of the two isn't converged, or they are in different states. For that reason its figures, which follow, don't count as the crystal's values. Filled states per atom, of the shells that this analysis covers, with their centre, and in brackets their mean energies around the 10% and the 90% mark: Cu 3d, 9.7 electrons at −2.45 eV (−3.74 to −1.22); In 5s, 1.9 electrons at −3.22 eV (−5.66 to −0.81); In 5p, 0.9 electrons at −4.74 eV (−13.02 to −1.62); U 6d, 2.5 electrons at −4.39 eV (−13.06 to −1.35); U 5f, 2.9 electrons at −0.71 eV (−2.57 to −0.14); Se 4p, 4.5 electrons at −3.06 eV (−4.97 to −1.15). Energies are from the valence-band top, and states are counted down to −12 eV, or −17 for In 5s, In 5p, U 6d and Se 4p. A shell may have gaps between its marks, and a little weight in a distant band can pull either one far out. The d shell of U is wide enough to take in part of its neighbours' states, so its count can be too high. In reality the 5f states of U are much changed by spin–orbit coupling and by correlation, which are left out, so their figures are only a rough guide.", "A run for this analysis departs from the ground state's: the gap between the same k-points is 0.52 eV in place of 0.32. So one of the two isn't converged, or they are in different states. For that reason its figures, which follow, don't count as the crystal's values. States within 0.3 eV of the valence-band top: 77% U 5f, 13% Se 4p, 3% Cu 3d, 3% U 6d, 2% In 5s and 1% In 5p. The highest filled state itself is 60% U 5f, 24% Se 4p, 10% In 5s and 4% Cu 3d. States within 0.3 eV of the conduction-band bottom: 82% U 5f, 9% Se 4p, 3% U 6d, 2% In 5p, 1% Cu 3d and 3% in other orbitals. The lowest empty state itself is 85% U 5f, 5% Se 4p, 3% In 5p, 3% U 6d and 1% Cu 3d. The analysis covers only Cu 3d, In 5s, In 5p, U 6d, U 5f and Se 4p, so any other shell, such as the s of Cu and U, counts among the other orbitals, however large its part. In reality the 5f states of U are much changed by spin–orbit coupling and by correlation, which are left out, so their figures are only a rough guide.", "The remaining notes are on the crystal's structure and ground state.", "The ground state's band edges weren't searched for again with spin–orbit coupling, so its gap with that may be too wide."]}, "run_times": {"this_property": ["Our DFT code, r²SCAN+rVV10 single point with density of states (24 atoms, 48 k-points, 336-point k-mesh for the density of states, spin-polarised): 11 min on 16 vCPUs (Intel Xeon).", "Our DFT code, r²SCAN+rVV10 single point with density of states (24 atoms, 144 k-points, 336-point k-mesh for the density of states, spin-polarised): 14 min on 32 vCPUs (Intel Xeon).", "Our DFT code, r²SCAN+rVV10 single point with density of states, with its SCF unconverged (24 atoms, 144 k-points, 336-point k-mesh for the density of states, spin-polarised): 11 min on 16 vCPUs (Intel Xeon).", "Together these used 13 vCPU-hours."]}}